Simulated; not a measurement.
{"formula": "FeSe2", "space_group": "Pa-3", "property": "surface energy and band edges", "of": {"face": "(1 0 0)", "termination": "Se, with Fe at 0.71 Å beneath it as cut"}, "method": {"name": "r²SCAN on a slab, with HSE06 for the band edges that are marked so", "program": "dft", "known_error": "In our tests on ten faces, ionisation energies were on average 0.4 eV off in HSE06 and 0.8 in r²SCAN, and up to 1.1 and 1.7 too low (MgO), and seven faces' affinities 0.3 and 0.4 eV off on average, and up to 0.9 and 1.2; the surface energy is untested."}, "notes": ["The slab has no spin, so any moment that Fe would take up at the face is left out.", "The band edges are the crystal's own, and leave out the face's states in the gap.", "The cut breaks 12.0 Fe–Se (2.40 Å) bonds per nm², for the two new faces together.", "The slab is bare and stoichiometric. A learned potential (PET-OMat) chose its cut and starting positions, from which r²SCAN relaxed it, with its middle held. A reconstruction may have been missed.", "The remaining notes are on the crystal's structure and ground state.", "A real form can lie above another if it is made at high pressure or temperature. DFT can also misrank two forms, as r²SCAN puts rutile above anatase, and hcp Co above bcc."], "caution": "Some of these results are doubtful; see the notes after them.", "values": {"surface_energy_J_per_m2": 0.93, "ionisation_energy_eV": 5.23, "electron_affinity_eV": 4.77, "ionisation_energy_hse06_eV": 6.01, "electron_affinity_hse06_eV": 4.43, "gap_at_face_eV": 0.36, "filled_surface_states_above_valence_top_eV": 0.1, "tensile_surface_stress_averaged_over_directions_N_per_m": 0.3, "outer_atoms_move_out_from_slab_middle_A": {"Se": -0.02}}, "structure": {"cell": {"a": 5.771}, "sites": [["Fe", "4a", 0, 0, 0], ["Se", "8c", 0.3775, 0.3775, 0.3775]], "relaxed_in": "r²SCAN", "starting_structure": "a calculated one from the Materials Project", "slab": {"atoms": 36, "thickness_A": 17.3, "surface_cell": {"a": 5.77, "b": 5.77, "gamma": 90.0}}}, "ground_state": {"method": "r²SCAN", "program": "dft", "energy_above_hull_meV_per_atom": 52, "magnetic_order": "none"}, "notes_on_the_results": {"notes": ["The band edges in HSE06 rest on its gap for the crystal, of 1.58 eV. If this gap lies between the filled and the empty d levels of Fe, HSE06 may overstate it, since in pyrite it sets such levels over 1 eV farther apart than GW does (Zhang and Jiang, 2021, Front. Chem. 9, 747972).", "The remaining notes are on the crystal's structure and ground state.", "Another structure of this formula, a measured one (COD 9017436) in space group Pnnm, lies 31 meV per atom below the crystal.", "In r²SCAN, a gap as narrow as this crystal's is often half the real one, or less."]}, "run_times": {"this_property": ["The learned potential PET-OMat, first guess at the structure, which DFT may not use (12 atoms): 10 s on 4 vCPUs (Intel Xeon).", "The learned potential PET-OMat, screening and relaxations of candidate slabs, 4 runs (at most 128 atoms): from 56 s (1 face) to 4.8 min (8 faces) on 16 vCPUs (AMD EPYC), summing to 8.4 min.", "r²SCAN relaxation in a fixed cell, 2 runs (cell with vacuum): 50 s (24 atoms, 16 k-points, 4 steps) and 2.2 min (36 atoms, 12 k-points, 6 steps) on 4 vCPUs (Intel Xeon 6975P-C).", "r²SCAN relaxation in a fixed cell, 4 runs (cell with vacuum): from 31 s (36 atoms, 16 k-points, 3 steps) to 4.1 min (60 atoms, 35 k-points, 5 steps) on 16 vCPUs (Intel Xeon), summing to 8.8 min.", "r²SCAN relaxation in a fixed cell (36 atoms, 35 k-points, cell with vacuum, 5 steps): 5 s on one H100 GPU.", "r²SCAN single point, 5 runs: from 12 s (12 atoms, 150 k-points) to 59 s (12 atoms, 1,120 k-points) on 4 vCPUs, summing to 2.8 min.", "r²SCAN single point, 8 runs (cell with vacuum): from 19 s (48 atoms, 4 k-points) to 3.6 min (60 atoms, 70 k-points) on 16 vCPUs, summing to 12 min.", "r²SCAN single point with band energies, 3 runs (cell with vacuum): from 2.2 min (36 atoms, 25 k-points, bands at 28 k-points) to 7.8 min (60 atoms, 70 k-points, bands at 22 k-points) on 16 vCPUs (Intel Xeon), summing to 16 min.", "r²SCAN single point with band energies (12 atoms, 5×5×5 k-mesh, bands at 1 k-point): 6 s on 4 vCPUs (Intel Xeon).", "HSE06 single point with band energies (12 atoms, 5×5×5 k-mesh, bands at 1 k-point): 33 s on 16 vCPUs (Intel Xeon).", "HSE06 single point, 3 runs (cell with vacuum): from 1.7 min (24 atoms, 9 k-points) to 6.9 min (36 atoms, 12 k-points) on 16 vCPUs (Intel Xeon), summing to 12 min.", "Together these used 16 vCPU-hours and 5 s of an H100.", "These runs were for 3 cuts of its faces together."]}}